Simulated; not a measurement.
{"formula": "ZrReSi2", "space_group": "Pbam", "property": "orbital make-up of the electronic states", "method": {"name": "r²SCAN, with Löwdin's projections of the states", "program": "our DFT code", "known_error": "In our tests on 61 crystals, our DFT code and VASP agreed within 0.05 eV on a centre and 1 point on a share nine times in ten, but another choice of orbitals often changes a share by 10 to 60% of itself, and typically moves a centre by 0.1 eV, or by 0.3 for an early metal's d and 0.7 for a metal's p."}, "notes": ["Our DFT code projects the states on free atoms' orbitals, made orthogonal by Löwdin's method, and our own script averages over energy, so counts and shares are approximate.", "A shell's centre is the mean energy of the middle 80% of its filled states, over all its element's atoms, and its marks are the means around their 10% and 90% points. Its count includes its share of the bonds, so a formally empty shell has one too.", "Energies are from the Fermi level, and states are counted down to −12 eV, or −17 for Zr 4d and Si 3p. A shell may have gaps between its marks, so its centre is a mean and needn't be a level. Weight in a distant band can pull a mark far out, and the centre too.", "Densities of states are of both spins, and are converged to about 5%, except beside narrow peaks and in dips. Those at the Fermi level are averaged over about 0.1 eV, so beside a steep edge they take in its tail.", "The rest of the states lies in shells that aren't named, such as most elements' outer s, or in no orbital, as between the atoms. Most metals' empty p shells aren't projected on, so their neighbours' counts and shares take in part of that weight.", "These states are calculated without spin–orbit coupling, which would split Re 5d."], "structure": {"cell": {"a": 9.229, "b": 10.091, "c": 8.077}, "sites": [["Zr", "4g", 0.1709, 0.1796, 0], ["Zr", "8i", 0.1747, 0.4514, 0.2471], ["Re", "4e", 0, 0, 0.2449], ["Re", "8i", 0.0847, 0.7408, 0.2505], ["Si", "4g", 0.0348, 0.6156, 0], ["Si", "4g", 0.129, 0.8976, 0], ["Si", "4h", 0.0356, 0.6149, 0.5], ["Si", "4h", 0.1215, 0.9054, 0.5], ["Si", "8i", 0.1667, 0.1805, 0.3541]], "relaxed_in": "r²SCAN", "starting_structure": "a calculated one from the Materials Project"}, "values": {"filled_shells": {"Zr 4d": {"electrons_per_atom": 3.2, "centre_eV": -2.9, "lower_mark_eV": -7.2, "upper_mark_eV": -0.6}, "Re 5d": {"electrons_per_atom": 6.2, "centre_eV": -3.18, "lower_mark_eV": -6.4, "upper_mark_eV": -0.8}, "Si 3p": {"electrons_per_atom": 2.8, "centre_eV": -4.08, "lower_mark_eV": -8.0, "upper_mark_eV": -1.6}}, "states_at_the_fermi_level_per_eV_per_atom": 0.51, "mean_states_per_eV_per_atom_in_ranges_from_the_fermi_level": {"−1.5 to 0 eV": 0.43, "−0.3 to 0 eV": 0.49, "0 to 0.3 eV": 0.53, "0 to 1.5 eV": 0.5}, "shares_at_the_fermi_level_percent": {"Re 5d": 46, "Zr 4d": 31, "Si 3p": 14, "the rest": 8}, "states_at_the_fermi_level_per_eV_per_atom_of_its_element": {"Zr 4d": 0.64, "Re 5d": 0.93, "Si 3p": 0.15}}, "ground_state": {"method": "r²SCAN", "program": "our DFT code", "energy_above_hull_meV_per_atom": 46, "magnetic_order": "none"}, "notes_on_the_results": {"notes": ["Within 1.5 eV of the Fermi level the density of states, per eV and atom and averaged over about 0.1 eV, is highest (0.59) at +1.10 eV. Within 1.5 eV of the Fermi level it is lowest (0.37) at −0.70 eV."]}, "run_times": {"this_property": ["Our DFT code, r²SCAN single point with density of states (48 atoms, 80 k-points, 392-point k-mesh for the density of states): 4.4 min on 16 vCPUs (AMD EPYC)."]}}